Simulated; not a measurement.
{"formula": "SrMn3(BO3)4", "space_group": "C2", "property": "refractive index and optical absorption", "method": {"name": "r²SCAN+U by independent particles, moved to HSE06's gap, without excitons, local fields, phonons or spin–orbit coupling", "program": "dft", "known_error": "We have no test on magnets, and in our tests on 54 other crystals with direct gaps over 1.2 eV, it missed the refractive index measured below the gap by 3% on average."}, "notes": ["Those differ slightly, which adds to the error of any difference between the runs, and can by itself fail a check.", "HSE06 can hold up moments and open a false gap in a compound that is really a metal, as many with one d electron or a mixed valence are.", "The onsets share the error of HSE06's gap. In our tests on 44 magnetic insulators of 3d metals, HSE06 missed the measured gap, mostly an edge of absorption, by 0.7 eV on average, and was usually too wide.", "Coordinates of k are in the reciprocal axes of the conventional cell.", "The remaining notes are on the crystal's structure and ground state.", "In our tests on oxides, the gap in r²SCAN with a U missed measured ones by 0.5 eV on average, and was about as often too wide as too narrow.", "r²SCAN+U can choose the wrong magnetic order, or give one to a crystal that really has none.", "With a U, an order of the d orbitals can distort a crystal far more than it really does."], "caution": "Some of these results are doubtful; see the notes after them.", "structure": {"cell": {"a": 7.526, "b": 9.411, "c": 6.137, "beta": 112.63}, "sites": [["Sr", "2a", 0, 0, 0], ["Mn", "2a", 0, 0.4336, 0], ["Mn", "4c", 0.2196, 0.7619, 0.5458], ["B", "2b", 0, 0.0449, 0.5], ["B", "2b", 0, 0.4831, 0.5], ["B", "4c", 0.2174, 0.7124, 0.0582], ["O", "2b", 0, 0.6274, 0.5], ["O", "2b", 0, 0.8955, 0.5], ["O", "4c", 0.0615, 0.4093, 0.3455], ["O", "4c", 0.1099, 0.1097, 0.3986], ["O", "4c", 0.1747, 0.7898, 0.216], ["O", "4c", 0.1915, 0.5682, 0.0273], ["O", "4c", 0.198, 0.2792, 0.083]], "relaxed_in": "r²SCAN+U (U = 1.7 eV on Mn)", "starting_structure": "a calculated one from the Alexandria database"}, "values": {"refractive_index_at_long_wavelengths": 2.44, "electronic_permittivity": 6.0, "refractive_index_at_589_nm": 1.57, "refractive_index_at_589_nm_by_polarisation": {"at 44° from c": 0.88, "along b": 1.7, "at 22° from a": 2.13}, "birefringence_at_long_wavelengths": 0.42, "birefringence_at_589_nm": 1.245, "abbe_number": null, "onset_of_direct_absorption_at_1_per_μm_eV": 1.3, "onset_above_band_gap_eV": 0.38, "onset_of_direct_absorption_at_10_per_μm_eV": 1.34, "direct_absorption_at_589_nm_per_μm": 15, "efficiency_of_an_ideal_solar_cell_0.5_μm_thick_by_direct_absorption_percent": 20.4}, "ground_state": {"method": "r²SCAN+U", "program": "dft", "energy_above_hull_meV_per_atom": 62, "magnetic_order": "ferromagnetic"}, "notes_on_the_results": {"notes": ["Every transition is moved up by 0.87 eV, which makes the least direct gap 1.30 eV, as in HSE06. The band gap in HSE06 is 0.92 eV, and without phonons nothing is absorbed between the two.", "The transition across r²SCAN+U's least direct gap, at a point near k = (0.52, 0.06, −0.35), is weak: its Kane energy 2|p|²/m is 0.13 eV, as a mean over polarisations. No transition at that point up to 3.0 eV higher has a mean Kane energy of 1 eV. But absorption is strong just above that gap, so the transition across the least direct gap doesn't describe the edge.", "The polarisations' onsets lie close together: their spread, from where one reaches 1 per μm to where all do, is 0.03 eV.", "Up to 8 eV, the mean ε₂, smoothed, has peaks of 8.2 at 1.4 eV, 3.0 at 3.7 eV and 2.9 at 6.7 eV.", "Light of 589 nm lies above the direct gap, so the index there is the real part of a complex one, which we haven't tested and which can change fast with the wavelength. The mean index rises by 0.0205 from 656 to 486 nm, for an Abbe number of 27.5, which doesn't count, since the crystal absorbs at or near those wavelengths.", "The mean indices, the absorption, its onsets and the efficiency are from n and k averaged over the three principal polarisations, whose permittivities are the eigenvalues of the complex tensor. The electronic permittivity is the mean of those eigenvalues in the static limit, and so needn't be the mean index squared. At 589 nm the three polarisations have indices of 0.89, 1.70 and 2.12, and coefficients 4πk/λ of 23, 13 and 8.9 per μm. Where the polarisations differ much, a real film or powder can be far from their mean, depending on its grains' size and orientation. Strong transitions at lower photon energies push at least one polarisation's ε₁ near or below zero there. Local fields and those transitions' lifetimes would move and weaken that resonance, so the values at this wavelength are only rough.", "Sunlight (AM1.5G) offers 52.0 mA/cm² above the band gap of 0.92 eV, of which a film 500 nm thick on a mirror, with no reflection at its front, absorbs 35.5 by direct transitions. With only the radiative loss of a perfect absorber with that gap, a film's efficiency would be 20.4%. With so indirect a gap a real film also absorbs with a phonon's help, as silicon does, and could be far more efficient. That is as uncertain as the absorption near the edge.", "The shift exceeds the gap that it corrects, so the strength of the absorption near the edge is uncertain. Where that absorption is strong, the index is uncertain too, even at long wavelengths. In a magnet one shift for all transitions is crude, and those within an ion's own shell, which colour many such crystals, are missing.", "The remaining notes are on the crystal's structure and ground state.", "The crystal's relaxation began in space group R32 with 20 atoms in the primitive cell, and didn't keep that symmetry.", "The gap depends on the magnetic order: on the k-points of the final runs in r²SCAN+U, an order with opposed spins at +6.1 meV per Mn has a gap of about 0.4 eV, where the given order has none."]}, "run_times": {"this_property": ["HSE06 single point with band energies (20 atoms, 45 k-points, bands at 8 k-points, spin-polarised): 1.8 min on 16 vCPUs (AMD EPYC).", "PBEsol+U single point, 2 runs (20 atoms, 18 k-points, spin-polarised): 13 to 14 s each on 4 vCPUs (AMD EPYC).", "PBEsol+U search for the lowest filling of the orbitals (20 atoms, 18 k-points, spin-polarised, light settings): 34 s on 4 vCPUs (AMD EPYC).", "HSE06 single point with band energies (20 atoms, 45 k-points, bands at 8 k-points, spin-polarised): 7.4 min on 16 vCPUs (AMD EPYC).", "r²SCAN+U single point with independent-particle optics, 2 runs (20 atoms, 8×8×8 k-mesh, spin-polarised): 2.3 min (1 k-point for the optics, 43 empty bands) and 35 min (70 empty bands) on 16 vCPUs (AMD EPYC).", "Together these used 13 vCPU-hours."]}}